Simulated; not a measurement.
{"formula": "BaRhPuS3", "space_group": "Cmcm", "property": "plasma frequency and Fermi velocity", "method": {"name": "r²SCAN", "program": "The DFT code and BoltzTraP2 26.3.1", "known_error": "In our tests on 28 metals, its plasma frequencies missed the measured ones by 13% in the median and were mostly too high, most of all in the magnets Fe and FeSn, at 1.7 and 2.6 times the measured."}, "notes": ["BoltzTraP2 interpolated the bands from 486 irreducible k-points. The sums over the Fermi surface are at 300 K, without spin–orbit coupling. The plasma frequency is Drude's, unscreened. All electrons are taken to have one mean free path λ, which isn't calculated. Correlations that make electrons heavier are left out.", "In reality an actinide's 5f bands are much changed by spin–orbit coupling and by correlation, which are left out, so these figures are only a rough guide wherever those bands reach the Fermi level.", "These are the figures of the magnetic order that is given, and can change much with that order.", "The remaining notes are on the crystal's structure and ground state.", "A partly filled 5f shell has several states in r²SCAN, and a calculation can end in one that is up to 0.1 eV per atom above the lowest, with another gap and another ranking of the magnetic orders. In our tests, r²SCAN's volumes for metals with moments on plutonium ran from 6% too small to 10% too large.", "The ground state's moments on plutonium are the spins alone, without the orbital moments that spin–orbit coupling brings. The real moments on plutonium, and their order, may be quite different, and in many such metals they vanish.", "DFT can miss strong correlation in the 5f bands of plutonium, so the real states at the Fermi level may be quite different.", "r²SCAN can give a metal moments that are too large, or that the real one lacks, and can choose the wrong order."], "caution": "Some of these results are doubtful; see the notes after them.", "structure": {"cell": {"a": 3.886, "b": 14.009, "c": 10.168}, "sites": [["Ba", "4c", 0, 0.2567, 0.25], ["Rh", "4c", 0, 0.526, 0.25], ["Pu", "4a", 0, 0, 0], ["S", "4c", 0, 0.9321, 0.25], ["S", "8f", 0, 0.3652, 0.5624]], "relaxed_in": "r²SCAN", "starting_structure": "a calculated one from the Alexandria database"}, "values": {"plasma_frequency_eV": 1.85, "rms_fermi_velocity_1e5_m_per_s": 3.45, "resistivity_times_mean_free_path_1e-16_ohm_m2": 51.3, "lowest_plasma_frequency_eV": 0.26, "highest_plasma_frequency_eV": 3.06, "resistivity_times_mean_free_path_along_best_axis_1e-16_ohm_m2": 19.4, "resistivity_times_mean_free_path_along_worst_axis_1e-16_ohm_m2": null}, "ground_state": {"method": "r²SCAN", "program": "dft", "energy_above_hull_meV_per_atom": 68, "magnetic_order": "antiferromagnetic", "kind_of_order_is_decided_in_this_method": false}, "notes_on_the_results": {"notes": ["The plasma frequency is 3.06 eV along a, 0.92 along c and 0.26 along b, with a root mean square of 1.85. On their own k-mesh, these sums have 0.25 states per eV and atom at the Fermi level.", "The resistivity times λ is 19.4 × 10⁻¹⁶ Ω m² along a, 158 along c and 1600 along b, with a harmonic mean of 51.3. A product of over 999 isn't given as a value, since it is only rough, and the k-mesh's noise can make it far too low.", "Its free electrons move almost only along one direction. Such a metal often opens a gap by a Peierls distortion, which needs a larger cell or less symmetry than the relaxation allows.", "The remaining notes are on the crystal's structure and ground state.", "The magnetic order is undecided, since the lowest states are too close to rank with confidence."]}, "run_times": {"this_property": ["r²SCAN single point with band energies, 8 runs (24 atoms, 216 k-points, spin-polarised): from 83 s (bands at 84 k-points) to 6.2 min (bands at 243 k-points) on 16 vCPUs, summing to 22 min.", "BoltzTraP2, band interpolation and Boltzmann transport, 4 runs (24 atoms, 26 bands): from 4 s (36 irreducible k-points) to 7 s (486 irreducible k-points) on 4 vCPUs (AMD EPYC), summing to 22 s.", "Together these used 5.8 vCPU-hours."]}}